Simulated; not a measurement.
{"material": "amorphous SiO₂/largely crystalline HfO₂ with an oxide layer of 50% Li and 50% Lu", "family": "dipole layers between amorphous silica and largely crystalline hafnia", "design": {"dopant": "Li", "codopant": "Lu", "share": 50}, "added_cations_1e14_per_cm2": {"Li": 3.63, "Lu": 3.63}, "method": "Learned potentials made this structure. NEP89 quenched the two films, and PET-MAD relaxed them, and then, with every mass set to 25 u, melted the middle of the stack at 5000 K, held it at 3200 K for 4.5 ps, cooled it to 1400 K in 9 ps and then to 100 K, and relaxed it. r²SCAN at 500 eV (PAW, Γ point, dipole correction) then relaxed it for up to 12 steps, towards 0.12 eV/Å. Atoms tagged 0 stayed where the potentials put them, and those tagged 2 moved as one body. The undoped stacks' and crystalline oxides' values were calculated beforehand in the DFT code, with the same PAW files. A threshold shift is the vacuum step of a blank, which is the same stack with a layer of HfO₂, less this stack's.", "check_against_measurements": "This method missed its check: for six elements, differences between mean shifts were 0.32 V off, where 0.25 was allowed and predicting no change gives 0.44. That supports a large change's direction, and not its size. The other quantities are unchecked. No measured shift was compared for Li. No measured shift was compared for Lu.", "limits": "There is no silicon channel, gate metal or fixed charge, and the layer was put at the interface by hand. The potentials have no explicit long-range electrostatics. PET-MAD's energies favour large dipoles more than r²SCAN's do, so it probably exaggerates differences between layers. The slab's free faces can set its gap. The melt's height is fixed by an assumed volume for each oxide, which the added thickness mostly repeats.", "note": "This is one small glass. Its step scatters from glass to glass by 0.6 to 1.2 V, depending on the layer, so only the mean of many is a prediction. A state's shares are as the DFT code divides it among the atoms, and another division would give other shares.", "zero_of_the_shifts": "The blank only adds HfO₂ to HfO₂, which should shift nothing, yet its vacuum step lies 0.26 ± 0.05 V from that of the stack with no layer, for an unknown cause. So the zero of these shifts is unsure by about that much, and those from the blank were mostly more negative than the measured ones.", "threshold_shift_of_all_cells_V": {"mean": -0.632, "standard_error": 0.084, "cells": 128, "mean_from_the_stack_with_no_layer": -0.367}, "r2SCAN": {"vacuum_step_hafnia_less_silica_eV": 0.305, "slab_gap_eV": 3.346, "highest_filled_state_shares": {"Si": 0.0, "O": 0.95, "Hf": 0.05, "Lu": 0.0, "Li": 0.0}, "lowest_empty_state_shares": {"Si": 0.04, "O": 0.52, "Hf": 0.3, "Lu": 0.12, "Li": 0.02}, "threshold_shift_V": -1.266, "largest_force_left_eV_per_angstrom": 0.352, "dopants": {"Li": {"effective_coordination_number": 3.07, "oxygen_bond_angstrom": 2.0, "share_of_its_oxygens_on_Si": 0.69, "share_of_its_oxygens_on_Hf": 0.38}, "Lu": {"effective_coordination_number": 4.95, "oxygen_bond_angstrom": 2.188, "share_of_its_oxygens_on_Si": 0.61, "share_of_its_oxygens_on_Hf": 0.44}}, "Si_O_Si_bridges": 41, "oxygens_on_one_Si": 14, "O_O_bonds": 0}, "structure_from_the_learned_potentials": {"cell_angstrom": [10.5, 10.5, 28.0], "elements": "Si O Si O O Si Si O Si O O O O Si O Si O O O O Si O Si O O Si Si Si O O O O Si O O Si O O O Si O O O Si O Si O O O O O O O Si Si O O O O O O O Si Si Si O Si O O Si O O Hf Hf Hf Hf Hf O O O Hf Hf O Hf Hf O O O O O O Hf O O O O O O Hf Hf O Hf O O O O O O Hf O O O Hf O Hf O Hf Hf O O O O O Hf O Hf O O O O O Hf Hf O Hf Hf O O O O O O O O O O Lu O O O O Lu Li Lu O Li Li Lu Li O", "tags": "1111001010010000000001011110000101010010101000101011001100011111111100112221222221112211211212121111121211121212221211212212121212211221211121221111111111111111", "positions_angstrom": [[6.844, 4.729, 8.952], [3.766, 3.736, 11.463], [2.32, 9.16, 11.768], [2.08, 10.162, 13.006], [0.617, 8.298, 5.667], [5.634, 7.336, 8.347], [4.109, 4.958, 10.434], [6.863, 6.361, 8.797], [7.411, 5.038, 14.205], [8.092, 10.269, 7.743], [0.619, 5.64, 5.802], [4.99, 8.017, 9.649], [3.835, 1.949, 5.176], [0.667, 4.243, 6.632], [4.625, 6.351, 7.521], [8.202, 0.136, 6.148], [4.425, 3.103, 7.418], [7.179, 9.641, 5.336], [0.771, 4.534, 8.231], [8.822, 2.155, 8.377], [4.677, 1.736, 8.256], [5.327, 4.431, 9.48], [8.435, 2.931, 7.01], [1.359, 7.854, 11.933], [6.516, 2.674, 12.117], [4.236, 5.25, 17.226], [3.29, 2.154, 11.1], [1.352, 7.004, 6.262], [7.817, 1.752, 6.026], [5.42, 7.312, 5.175], [9.778, 3.491, 6.31], [10.269, 8.546, 9.881], [3.579, 0.453, 5.819], [9.143, 2.47, 11.631], [2.006, 3.444, 6.2], [5.038, 7.724, 11.254], [9.753, 10.49, 5.668], [1.272, 7.04, 7.896], [6.489, 7.9, 11.876], [5.799, 8.831, 5.741], [3.904, 8.706, 11.921], [2.869, 7.014, 5.714], [1.73, 2.083, 11.253], [7.788, 0.97, 8.791], [6.238, 1.427, 8.58], [0.658, 9.84, 6.164], [7.776, 4.261, 10.202], [2.009, 0.063, 5.61], [0.395, 6.086, 10.271], [0.725, 9.852, 7.773], [7.773, 0.586, 10.375], [5.932, 4.449, 14.319], [3.978, 0.544, 7.397], [3.627, 3.347, 6.022], [0.021, 7.454, 11.068], [2.035, 9.753, 10.25], [5.976, 8.555, 7.334], [4.214, 4.76, 5.423], [7.401, 4.099, 7.533], [9.226, 7.337, 11.965], [8.54, 4.425, 15.21], [3.916, 1.819, 9.652], [7.815, 3.484, 11.677], [1.353, 5.814, 9.009], [9.202, 0.887, 11.165], [4.594, 6.153, 11.411], [0.622, 9.833, 9.403], [7.999, 4.778, 12.658], [4.566, 9.791, 5.258], [4.319, 6.324, 5.918], [10.292, 0.615, 9.984], [2.843, 5.446, 9.555], [6.986, 4.47, 21.293], [9.573, 2.716, 22.392], [4.323, 9.719, 22.384], [0.879, 2.809, 18.571], [9.575, 9.716, 22.389], [8.426, 0.97, 22.817], [5.577, 6.217, 20.809], [2.855, 6.218, 21.004], [1.739, 4.47, 21.296], [1.66, 3.87, 15.523], [1.449, 10.048, 16.708], [9.085, 2.58, 16.224], [9.572, 6.215, 22.391], [5.617, 4.472, 22.768], [0.932, 7.24, 16.324], [2.276, 2.427, 17.01], [0.366, 7.971, 22.758], [9.54, 8.453, 14.788], [5.012, 1.083, 17.6], [1.739, 7.97, 21.288], [9.839, 1.481, 17.761], [8.425, 4.47, 22.82], [6.319, 9.317, 16.833], [0.366, 4.465, 22.766], [3.356, 4.906, 15.874], [8.334, 0.667, 15.376], [10.001, 10.092, 15.852], [0.385, 9.918, 18.746], [7.073, 2.401, 16.758], [6.988, 7.964, 21.29], [8.668, 6.436, 17.264], [2.852, 2.721, 21.008], [7.136, 4.371, 19.092], [6.82, 0.86, 19.212], [5.718, 6.067, 16.942], [0.328, 2.712, 20.81], [6.084, 2.694, 18.539], [8.107, 6.215, 20.998], [0.669, 5.343, 14.619], [5.573, 2.727, 20.808], [6.989, 0.969, 21.29], [2.852, 9.72, 20.996], [5.625, 9.768, 18.721], [5.615, 0.971, 22.757], [6.365, 0.512, 15.803], [3.206, 0.725, 16.769], [8.426, 7.962, 22.817], [4.456, 1.072, 15.08], [8.102, 2.721, 21.003], [3.176, 7.973, 22.815], [6.303, 9.593, 14.26], [4.323, 2.721, 22.394], [0.066, 3.855, 16.904], [1.737, 0.969, 21.29], [3.636, 7.921, 15.527], [3.176, 0.968, 22.816], [1.462, 8.309, 19.023], [0.325, 9.72, 20.804], [5.617, 7.97, 22.761], [2.524, 7.919, 17.306], [7.149, 6.243, 18.388], [3.175, 4.472, 22.825], [4.324, 6.22, 22.394], [9.764, 6.487, 15.599], [5.575, 9.715, 20.801], [1.665, 0.955, 19.144], [1.669, 4.372, 19.234], [6.722, 8.049, 19.141], [0.332, 6.214, 20.811], [0.087, 1.755, 15.042], [0.366, 0.964, 22.764], [8.099, 9.716, 21.008], [9.443, 9.355, 17.524], [7.517, 6.682, 14.445], [5.702, 7.794, 15.422], [9.406, 10.484, 12.466], [3.449, 6.374, 18.05], [4.203, 1.317, 12.157], [2.456, 2.849, 14.001], [8.092, 8.743, 13.165], [5.901, 1.215, 11.198], [1.03, 1.48, 13.116], [3.753, 9.516, 17.954], [4.131, 10.335, 13.43], [7.749, 6.362, 11.445], [4.634, 2.954, 13.598], [2.138, 6.789, 14.758], [4.616, 3.886, 17.974]]}, "structure_after_r2SCAN": {"cell_angstrom": [10.5, 10.5, 28.0], "elements": "Si O Si O O Si Si O Si O O O O Si O Si O O O O Si O Si O O Si Si Si O O O O Si O O Si O O O Si O O O Si O Si O O O O O O O Si Si O O O O O O O Si Si Si O Si O O Si O O Hf Hf Hf Hf Hf O O O Hf Hf O Hf Hf O O O O O O Hf O O O O O O Hf Hf O Hf O O O O O O Hf O O O Hf O Hf O Hf Hf O O O O O Hf O Hf O O O O O Hf Hf O Hf Hf O O O O O O O O O O Lu O O O O Lu Li Lu O Li Li Lu Li O", "tags": "1111001010010000000001011110000101010010101000101011001100011111111100112221222221112211211212121111121211121212221211212212121212211221211121221111111111111111", "positions_angstrom": [[6.856, 4.733, 8.953], [3.856, 3.764, 11.442], [2.313, 9.222, 11.775], [2.063, 10.252, 12.993], [0.617, 8.298, 5.667], [5.634, 7.336, 8.347], [4.152, 4.991, 10.422], [6.863, 6.361, 8.797], [7.463, 5.194, 14.181], [8.092, 10.269, 7.743], [0.619, 5.64, 5.802], [4.937, 8.035, 9.607], [3.835, 1.949, 5.176], [0.667, 4.243, 6.632], [4.625, 6.351, 7.521], [8.202, 0.136, 6.148], [4.425, 3.103, 7.418], [7.179, 9.641, 5.336], [0.771, 4.534, 8.231], [8.822, 2.155, 8.377], [4.677, 1.736, 8.256], [5.337, 4.442, 9.446], [8.435, 2.931, 7.01], [1.338, 7.93, 11.933], [6.619, 2.66, 12.135], [4.411, 5.567, 16.973], [3.371, 2.187, 11.102], [1.352, 7.004, 6.262], [7.817, 1.752, 6.026], [5.42, 7.312, 5.175], [9.778, 3.491, 6.31], [10.284, 8.571, 9.866], [3.579, 0.453, 5.819], [9.214, 2.51, 11.582], [2.006, 3.444, 6.2], [5.033, 7.792, 11.218], [9.753, 10.49, 5.668], [1.272, 7.04, 7.896], [6.494, 8.071, 11.766], [5.799, 8.831, 5.741], [3.879, 8.724, 11.91], [2.869, 7.014, 5.714], [1.8, 2.162, 11.217], [7.788, 0.97, 8.791], [6.238, 1.427, 8.58], [0.658, 9.84, 6.164], [7.785, 4.273, 10.2], [2.009, 0.063, 5.61], [0.451, 6.098, 10.274], [0.725, 9.852, 7.773], [7.83, 0.589, 10.373], [6.113, 4.374, 14.385], [3.978, 0.544, 7.397], [3.627, 3.347, 6.022], [0.046, 7.467, 11.04], [2.057, 9.779, 10.238], [5.976, 8.555, 7.334], [4.214, 4.76, 5.423], [7.401, 4.099, 7.533], [9.228, 7.315, 11.891], [8.682, 4.801, 15.209], [3.901, 1.829, 9.631], [7.886, 3.515, 11.68], [1.38, 5.811, 9.004], [9.275, 0.928, 11.123], [4.67, 6.194, 11.383], [0.648, 9.851, 9.397], [8.07, 4.804, 12.655], [4.566, 9.791, 5.258], [4.319, 6.324, 5.918], [10.345, 0.661, 9.933], [2.875, 5.459, 9.545], [7.435, 4.887, 21.137], [10.022, 3.134, 22.235], [4.772, 10.136, 22.228], [1.225, 3.275, 18.445], [10.024, 10.133, 22.233], [8.876, 1.387, 22.661], [6.026, 6.634, 20.652], [3.304, 6.636, 20.848], [2.188, 4.887, 21.139], [1.797, 4.089, 15.28], [1.659, 10.415, 16.548], [9.389, 2.829, 16.21], [10.022, 6.632, 22.235], [6.066, 4.889, 22.612], [1.004, 7.797, 16.168], [2.478, 2.829, 16.813], [0.816, 8.388, 22.601], [9.418, 8.315, 14.759], [5.151, 1.51, 17.773], [2.189, 8.387, 21.132], [10.205, 1.853, 17.767], [8.874, 4.887, 22.663], [6.619, 9.7, 16.695], [0.815, 4.882, 22.609], [3.532, 5.213, 15.635], [8.882, 0.793, 15.373], [10.273, 9.787, 15.826], [0.669, 10.414, 18.635], [7.364, 2.606, 16.608], [7.438, 8.381, 21.133], [8.831, 6.735, 17.269], [3.301, 3.138, 20.852], [7.446, 4.741, 18.954], [7.227, 1.25, 19.045], [5.866, 6.464, 16.761], [0.777, 3.129, 20.653], [6.38, 3.068, 18.42], [8.556, 6.632, 20.841], [0.936, 5.7, 14.514], [6.023, 3.144, 20.652], [7.439, 1.386, 21.134], [3.301, 10.137, 20.84], [5.958, 10.175, 18.609], [6.065, 1.388, 22.6], [6.791, 0.778, 15.597], [3.438, 1.102, 16.888], [8.875, 8.379, 22.661], [4.748, 1.293, 15.13], [8.551, 3.138, 20.847], [3.625, 8.39, 22.658], [6.606, 9.91, 14.09], [4.772, 3.138, 22.238], [0.26, 4.312, 16.842], [2.186, 1.386, 21.134], [3.788, 8.293, 15.299], [3.625, 1.385, 22.659], [1.793, 8.79, 18.856], [0.774, 10.138, 20.648], [6.066, 8.387, 22.604], [2.745, 8.301, 17.139], [7.232, 6.609, 18.279], [3.625, 4.89, 22.669], [4.774, 6.637, 22.237], [9.967, 6.519, 15.646], [6.024, 10.132, 20.645], [2.155, 1.36, 18.912], [2.123, 4.773, 19.078], [7.053, 8.465, 19.004], [0.781, 6.632, 20.654], [0.209, 2.667, 14.723], [0.815, 1.381, 22.607], [8.548, 10.134, 20.851], [9.701, 9.578, 17.594], [7.248, 6.822, 14.182], [5.845, 8.134, 15.306], [9.508, 10.524, 12.414], [3.577, 6.682, 17.784], [4.266, 1.327, 12.145], [2.644, 2.953, 13.865], [8.18, 8.786, 13.045], [6.024, 1.075, 11.43], [1.076, 1.672, 13.069], [4.101, 9.768, 17.752], [4.028, 10.457, 13.568], [7.696, 6.395, 11.492], [4.782, 2.982, 13.594], [2.422, 6.947, 14.678], [4.934, 4.265, 17.751]]}, "run_times": ["melt and quench of 2 cells with the learned potential PET-MAD, 64 runs (160 atoms): 1,886 to 5,383 s each on 4 vCPUs (AMD EPYC, Intel Xeon).", "r²SCAN relaxation, 128 runs (160 atoms): 102 to 1,441 s each on 16 vCPUs (AMD EPYC, Intel Xeon).", "HSE06 single point, 4 runs (160 atoms): 375 to 519 s each on 16 vCPUs (AMD EPYC)."]}